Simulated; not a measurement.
{"formula": "Er3CrS6", "space_group": "Pnnm", "property": "lattice thermal conductivity", "of": {"temperature_K": 600}, "method": {"name": "the phonons' Boltzmann equation with three-phonon, four-phonon and isotope scattering but none by spins, and wave-like tunnelling between branches, on forces from r²SCAN", "program": "Our DFT code, phono3py 4.13 and FourPhonon 1.3, with our own scripts for the force constants", "known_error": "In our test of r²SCAN near 300 K on 44 crystals that are bonded in three dimensions, it lay typically 13% above single crystals' measured values and 50% above polycrystals', and one in ten was off by a factor of 2. None of those was a metal or a magnet, or held hydrogen."}, "notes": ["The conductivity is a mean over directions, for the perfect lattice as it is at 0 K, whether or not that survives to this temperature.", "The force constants were fitted to the forces in 36 randomly displaced supercells, with Born charges found by perturbation theory in our DFT code with PBEsol+U, on the crystal as relaxed in that, with a U of 2.8 eV on Cr.", "The forces are those of the ferromagnetic state that was calculated, at 0 K. Heat that the spins carry is left out, and so is their scattering of phonons. That scattering would lower the lattice's part, above all where the spins are disordered. In our test at 300 K, MnF₂, MnO and MnTe, and NiO and Fe₂O₃ with a U, came out at 0.7 to 1.4 times their measured conductivities, but Cr₂O₃ at 3.4 times.", "The strongest bonds set the cubic forces' share, which says little of a loosely held atom.", "The carriers' medians are weighted by the heat that each mode carries, and that of the free path needn't be the product of the other two. These medians follow whichever modes still carry the heat, so more scattering can raise them.", "The carriers' speed along a direction is only its part that way, and the figures that name no direction are of the mean.", "Branches are counted from the lowest at each wavevector.", "The phonons' mesh has 117 wavevectors, and a listed mode's share of the heat is that of all its equivalent wavevectors together. The modes nearest Γ also stand for the longer waves that the mesh misses, so their shares, and those of the lowest frequencies, depend on the mesh.", "Tunnelling between branches is in the conductivity, and is left out of the shares of the heat and of the medians.", "The 4f levels of Er, which scatter phonons and hold heat in a real crystal, are left out.", "An element's sites are numbered in the order in which the structure lists them.", "The heat capacity and the diffusivity too are the vibrations' alone.", "Wavevectors q are in the reciprocal axes of the conventional cell.", "Our tests of these vibrations against measurement had no crystal with a partly filled 4f shell in the core.", "The remaining notes are on the crystal's structure and ground state.", "Er is calculated as trivalent, with its 4f electrons held in the core, so their moment and levels are left out. Its PAW file is pslibrary's, regenerated with an added f projector that was set by agreement with VASP.", "r²SCAN can choose the wrong magnetic order, or give one to a crystal that really has none."], "caution": "The crystal's structure or ground state is in some doubt; see the notes after the results.", "values": {"conductivity_W_per_m_K": 1.4, "conductivity_by_axis_W_per_m_K": {"a": 0.78, "b": 0.95, "c": 2.5}, "isotopically_pure_conductivity_W_per_m_K": 1.4, "conductivity_in_100_nm_grains_W_per_m_K": 1.2, "conductivity_by_axis_within_one_100_nm_grain_W_per_m_K": {"a": 0.7, "b": 0.79, "c": 2.1}, "frequency_below_which_heat_is_carried_in_100_nm_grains_cm-1": {"50%": 63, "90%": 163}, "percent_of_heat_by_the_lowest_three_branches_in_100_nm_grains": 37, "lattice_thermal_diffusivity_mm2_per_s": 0.68, "isochoric_heat_capacity_MJ_per_m3_K": 2.07, "heat_carriers": {"median_free_path_nm": 10, "median_speed_km_per_s": 2.3, "median_lifetime_ps": 4.6, "percent_of_heat_capacity_that_carries_half_the_heat": 0.82}, "heat_carriers_along_the_best_direction": {"median_speed_km_per_s": 1.8, "median_lifetime_ps": 3.3, "percent_of_heat_capacity_that_carries_half_the_heat": 1.3}, "heat_carriers_along_the_worst_direction": {"median_speed_km_per_s": 1.6, "median_lifetime_ps": 7.1, "percent_of_heat_capacity_that_carries_half_the_heat": 0.22}, "frequency_below_which_heat_is_carried_cm-1": {"50%": 52, "90%": 159}, "percent_of_heat_by_frequency_cm-1": {"0 to 20": 3, "20 to 40": 36, "40 to 60": 17, "60 to 80": 11, "80 to 100": 7, "100 to 120": 7, "120 to 140": 6, "140 to 160": 4, "160 to 180": 3, "180 to 200": 2, "over 200": 5}, "percent_of_heat_by_branch": {"1": 14, "2": 18, "3": 13, "4": 3, "5": 5, "6": 1, "7 to 120": 45}, "modes_that_carry_the_most_heat": [{"branch": 3, "at": "q = (0, 0, 1/13)", "equivalent_wavevectors": 2, "frequency_cm-1": 37, "speed_km_per_s": 5.2, "lifetime_ps": 22, "percent_of_heat": 8.2}, {"branch": 2, "at": "q = (0, 1/3, 1/13)", "equivalent_wavevectors": 4, "frequency_cm-1": 28, "speed_km_per_s": 2.6, "lifetime_ps": 24, "percent_of_heat": 4.0}, {"branch": 5, "at": "q = (0, 1/3, 1/13)", "equivalent_wavevectors": 4, "frequency_cm-1": 51, "speed_km_per_s": 4.2, "lifetime_ps": 6.8, "percent_of_heat": 3.0}, {"branch": 1, "at": "q = (0, 1/3, 0)", "equivalent_wavevectors": 2, "frequency_cm-1": 19, "speed_km_per_s": 2.6, "lifetime_ps": 24, "percent_of_heat": 2.5}, {"branch": 2, "at": "q = (1/3, 0, 1/13)", "equivalent_wavevectors": 4, "frequency_cm-1": 32, "speed_km_per_s": 2.7, "lifetime_ps": 12, "percent_of_heat": 2.5}, {"branch": 2, "at": "q = (0, 1/3, 0)", "equivalent_wavevectors": 2, "frequency_cm-1": 21, "speed_km_per_s": 3.0, "lifetime_ps": 16, "percent_of_heat": 2.2}, {"branch": 2, "at": "q = (1/3, 1/3, 1/13)", "equivalent_wavevectors": 8, "frequency_cm-1": 37, "speed_km_per_s": 2.1, "lifetime_ps": 9.5, "percent_of_heat": 2.1}, {"branch": 1, "at": "q = (0, 1/3, 1/13)", "equivalent_wavevectors": 4, "frequency_cm-1": 27, "speed_km_per_s": 2.6, "lifetime_ps": 12, "percent_of_heat": 2.1}], "heat_capacity_weighted_anharmonic_linewidth_percent_of_frequency": 3.5, "cubic_forces_at_classical_thermal_displacements_percent_of_harmonic": 21, "four_phonon_percent_of_heat_carrying_phonons_scattering": 11, "tunnelling_percent_of_conductivity": 22}, "structure": {"cell": {"a": 13.188, "b": 15.859, "c": 3.729}, "sites": [["Er", "4g", 0.2441, 0.0993, 0], ["Er", "4g", 0.3175, 0.8526, 0], ["Er", "4g", 0.4518, 0.2785, 0], ["Cr", "2a", 0, 0, 0], ["Cr", "2c", 0, 0.5, 0], ["S", "4g", 0.1049, 0.2474, 0], ["S", "4g", 0.119, 0.8902, 0], ["S", "4g", 0.1815, 0.4799, 0], ["S", "4g", 0.1879, 0.7103, 0], ["S", "4g", 0.4162, 0.576, 0], ["S", "4g", 0.4792, 0.0984, 0]], "relaxed_in": "r²SCAN", "starting_structure": "a measured one from the Crystallography Open Database"}, "ground_state": {"method": "r²SCAN", "program": "our DFT code", "energy_above_hull_meV_per_atom": 8, "magnetic_order_without_4f_moments": "ferromagnetic", "kind_of_order_is_decided_in_this_method": false}, "notes_on_the_results": {"notes": ["The conductivity would be 12% higher without four-phonon scattering, and 1% lower in the relaxation-time approximation.", "Our own correction for the longest sound waves, which phono3py's mesh samples poorly, gives 12% of the conductivity.", "The grains' walls are taken to scatter every phonon. The conductivity in grains includes 0.30 W/(m K) of tunnelling, which was calculated again with the walls' scattering added to the modes' widths. The values by axis within one grain include tunnelling.", "Tunnelling isn't calculated again for the mean values without four-phonon scattering and with one isotope of each element, but is held at 0.30 W/(m K).", "By the fitted force constants, the lowest optical mode at Γ is 46 cm⁻¹, moving the atoms mostly along b, with 76% of its kinetic energy on Er (48% on Er3 and 24% on Er1) and 20% on S; and the lowest mode of the waves that double the cell, at q = (0, 1/2, 0), is 28 cm⁻¹, moving the atoms mostly along a, with 71% of its kinetic energy on Er (27% on Er1 and 23% on Er3) and 23% on S. Under 40 cm⁻¹ the fit can be off by tens of cm⁻¹, and can hide a weak instability. A mode can be low because its atoms are heavy, so these shares needn't show which atom is held most loosely.", "A separate calculation of its harmonic spectrum, by frozen waves, found no imaginary mode at its own wavevectors.", "The remaining notes are on the crystal's structure and ground state.", "The magnetic order is undecided, since the lowest states are too close to rank with confidence.", "The gap depends on the order: in r²SCAN and on the same k-points, another state, with opposed spins and no net moment, has a gap that is 0.09 eV wider.", "Without a U, the gap in r²SCAN of a compound with moments on an open d shell can be several times too narrow."]}, "run_times": {"this_property": ["Drawing of randomly displaced supercells: 3 s on 4 vCPUs (AMD EPYC).", "Our DFT code, r²SCAN single point, 40 runs (spin-polarised): from 83 s (120 atoms, 4 k-points) to 9.4 min (200 atoms, 2×2×2 k-mesh) on 16 vCPUs, summing to 2.0 h.", "Our DFT code, PBEsol+U single point, 6 runs (40 atoms, 12 k-points, spin-polarised): 2.8 to 4.2 min each on 4 vCPUs (Intel Xeon), summing to 21 min.", "Our DFT code, PBEsol+U single point, 2 runs (40 atoms, spin-polarised): 87 s (60 k-points) and 2.2 min (64 k-points) on 16 vCPUs (Intel Xeon).", "Our DFT code, PBEsol+U search for the lowest filling of the orbitals (40 atoms, 4 k-points, spin-polarised, light settings): 1.8 min on 4 vCPUs (Intel Xeon).", "Our DFT code, PBEsol+U relaxation (40 atoms, 28 k-points, spin-polarised, 9 steps): 12 min on 16 vCPUs (Intel Xeon).", "Our DFT code, PBEsol+U single point with band energies, 2 runs (40 atoms, 60 k-points, spin-polarised): 97 s (bands at 4 k-points) and 13 min (bands at 74 k-points) on 16 vCPUs (Intel Xeon).", "Our DFT code, PBEsol+U DFPT permittivity and Born charges with their ground state (40 atoms, 60 k-points, 720-point k-mesh for the field's response in a reduced basis, spin-polarised): 49 min on 32 vCPUs (Intel Xeon).", "phono3py and FourPhonon, phonon Boltzmann transport with three-phonon scattering and randomly sampled four-phonon processes, after a fit of force constants to given forces (40 atoms, 117 three-phonon q-points): 8.8 min on 16 vCPUs (AMD EPYC).", "Together these used 70 vCPU-hours."]}}